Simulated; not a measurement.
{"formula": "YAgTe2O8", "space_group": "I-4", "property": "orbital make-up of the electronic states", "method": {"name": "r²SCAN, with Löwdin's projections of the states", "program": "our DFT code", "known_error": "In our tests on 61 crystals, our DFT code and VASP agreed within 0.05 eV on a centre and 1 point on a share nine times in ten, but another choice of orbitals often changes a share by 10 to 60% of itself, and typically moves a centre by 0.1 eV, or by 0.3 for an early metal's d and 0.7 for a metal's p."}, "notes": ["Our DFT code projects the states on free atoms' orbitals, made orthogonal by Löwdin's method, and our own script averages over energy, so counts and shares are approximate.", "A shell's centre is the mean energy of the middle 80% of its filled states, over all its element's atoms, and its marks are the means around their 10% and 90% points. Its count includes its share of the bonds, so a formally empty shell has one too.", "What a shell has below the lowest energy that is counted, as in the 2s bands of N, O and F, is left out, so its count can be short.", "Energies are from the valence-band top, and states are counted down to −12 eV, or −17 for Te 5s. A shell may have gaps between its marks, so its centre is a mean and needn't be a level. Weight in a distant band can pull a mark far out, and the centre too.", "The shares of the highest filled and the lowest empty state are means over any states that are degenerate with them. Those within 0.3 eV can differ, since a flatter band nearby can outweigh that state.", "The rest of the states lies in shells that aren't named, such as most elements' outer s, or in no orbital, as between the atoms. At the lowest empty state it is so large that the named shells are a poor description. Most metals' empty p shells aren't projected on, so their neighbours' counts and shares take in part of that weight.", "The d shell of Y is wide enough to take in part of the neighbours' states, so its weight in the filled states can be too high.", "These states are calculated without spin–orbit coupling, which would split Te 5p.", "The remaining notes are on the crystal's structure and ground state.", "r²SCAN puts Cu's and Ag's filled d levels too high, so such a compound's gap is typically 0.8 to 1.5 eV too narrow, and can close."], "values": {"filled_shells": {"Ag 4d": {"electrons_per_atom": 9.9, "centre_eV": -0.88, "lower_mark_eV": -3.1, "upper_mark_eV": -0.2}, "Y 4d": {"electrons_per_atom": 1.1, "centre_eV": -4.45, "lower_mark_eV": -7.3, "upper_mark_eV": -2.4}, "Te 5s": {"electrons_per_atom": 0.7, "centre_eV": -10.06, "lower_mark_eV": -10.3, "upper_mark_eV": -8.6}, "Te 5p": {"electrons_per_atom": 1.3, "centre_eV": -6.09, "lower_mark_eV": -6.7, "upper_mark_eV": -4.4}, "O 2p": {"electrons_per_atom": 5.0, "centre_eV": -3.63, "lower_mark_eV": -6.7, "upper_mark_eV": -1.8}}, "shares_within_0.3_eV_of_the_valence_band_top_percent": {"Ag 4d": 72, "O 2p": 25, "Te 5p": 1, "the rest": 2}, "shares_within_0.3_eV_of_the_conduction_band_bottom_percent": {"O 2p": 35, "Te 5s": 25, "Ag 4d": 1, "the rest": 39}, "shares_of_the_highest_filled_state_percent": {"Ag 4d": 70, "O 2p": 28, "the rest": 2}, "shares_of_the_lowest_empty_state_percent": {"O 2p": 31, "Te 5s": 24, "Ag 4d": 1, "the rest": 44}}, "structure": {"cell": {"a": 5.269, "c": 11.385}, "sites": [["Ag", "2a", 0, 0, 0], ["Y", "2c", 0, 0.5, 0.25], ["Te", "2b", 0, 0, 0.5], ["Te", "2d", 0, 0.5, 0.75], ["O", "8g", 0.1568, 0.2462, 0.4113], ["O", "8g", 0.1779, 0.7422, 0.831]], "relaxed_in": "r²SCAN", "starting_structure": "a calculated one from the Alexandria database"}, "ground_state": {"method": "r²SCAN", "program": "our DFT code", "energy_above_hull_meV_per_atom": 75, "magnetic_order": "none"}, "run_times": {"this_property": ["Our DFT code, r²SCAN single point with density of states (12 atoms, 6×6×6 k-mesh, 12×12×12 k-mesh for the density of states): 26 s on 16 vCPUs (AMD EPYC)."]}}